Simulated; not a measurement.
{"formula": "Eu11Zn6As12", "space_group": "C2/m", "property": "Mössbauer parameters", "of": {"nucleus": "151Eu"}, "method": {"name": "r²SCAN+rVV10", "program": "dft", "known_error": "In our tests its isomer shifts missed 26 measured ones by 1.3 mm/s on average, of a range of 14."}, "notes": ["The parameters are for atoms at rest. Velocities are for the γ ray of 21.54 keV. The coupling is eQVzz, for the ground level's tabulated quadrupole moment Q of +903 mb (Stone, IAEA, INDC(NDS)-0833, 2021). A site's number counts its element's sites in the structure's order.", "The isomer shift is against EuF₃, from the density at the nucleus by a straight line that is fitted to the measured shifts of 26 sites. It spreads the shifts of Eu(II) about half as widely again as they are measured. For Eu(III) it has held only in oxides and a fluoride. Beside Cl and Br, r²SCAN left that ion partly divalent, and its shift 4 mm/s too low. We haven't compared this nucleus's calculated couplings with measured ones.", "Spin–orbit coupling is left out, which can move the gradients at and beside Eu. In our tests it moved some heavy elements' by next to nothing, and Bi's in Bi₂Se₃ by over half.", "The gradients are those of the magnetic state, whose order, uneven filling of the orbitals or slight distortion can give a site a gradient or an asymmetry that the structure's symmetry forbids.", "In a metal, Eu that is really trivalent or of intermediate valence can come out too nearly divalent, with a shift that is several mm/s too low.", "Where the asymmetry is near 1, the signs and Vzz's axis say little.", "The remaining notes are on the crystal's structure and ground state.", "r²SCAN can make the volume of a compound of divalent Eu 5% too small."], "caution": "The crystal's structure or ground state is in some doubt; see the notes after the results.", "structure": {"cell": {"a": 29.989, "b": 4.27, "c": 11.521, "beta": 110.18}, "sites": [["Eu", "2a", 0, 0, 0], ["Eu", "4i", 0.0171, 0, 0.6761], ["Eu", "4i", 0.1133, 0, 0.5135], ["Eu", "4i", 0.1258, 0, 0.0205], ["Eu", "4i", 0.198, 0, 0.3475], ["Eu", "4i", 0.2814, 0, 0.1374], ["Zn", "4i", 0.2211, 0, 0.6657], ["Zn", "4i", 0.4004, 0, 0.2497], ["Zn", "4i", 0.4524, 0, 0.7575], ["As", "4i", 0.0864, 0, 0.2376], ["As", "4i", 0.1457, 0, 0.7857], ["As", "4i", 0.2938, 0, 0.8561], ["As", "4i", 0.3067, 0, 0.456], ["As", "4i", 0.4547, 0, 0.1203], ["As", "4i", 0.4565, 0, 0.491]], "relaxed_in": "r²SCAN+rVV10", "starting_structure": "a measured one from the Crystallography Open Database"}, "values": {"sites": {"Eu1": {"isomer_shift_mm_per_s": -9.1, "quadrupole_coupling_mm_per_s": -8.1, "Vzz_1e21_V_per_m2": -6.44, "asymmetry": 0.95, "Vzz_axis": "towards a neighbouring As"}, "Eu2": {"isomer_shift_mm_per_s": -9.7, "quadrupole_coupling_mm_per_s": 12.6, "Vzz_1e21_V_per_m2": 10.0, "asymmetry": 0.06, "Vzz_axis": "along a"}, "Eu3": {"isomer_shift_mm_per_s": -8.5, "quadrupole_coupling_mm_per_s": -10.51, "Vzz_1e21_V_per_m2": -8.36, "asymmetry": 0.51, "Vzz_axis": "towards a neighbouring As"}, "Eu4": {"isomer_shift_mm_per_s": -10.0, "quadrupole_coupling_mm_per_s": 8.52, "Vzz_1e21_V_per_m2": 6.78, "asymmetry": 0.98}, "Eu5": {"isomer_shift_mm_per_s": -10.0, "quadrupole_coupling_mm_per_s": -7.28, "Vzz_1e21_V_per_m2": -5.79, "asymmetry": 0.05, "Vzz_axis": "towards a neighbouring As"}, "Eu6": {"isomer_shift_mm_per_s": -10.0, "quadrupole_coupling_mm_per_s": 15.54, "Vzz_1e21_V_per_m2": 12.4, "asymmetry": 0.01, "Vzz_axis": "at 72° to its shortest bond (to As)"}}, "mean_isomer_shift_mm_per_s": -9.6}, "ground_state": {"method": "r²SCAN+rVV10", "program": "dft", "energy_above_hull_meV_per_atom": 0, "magnetic_order": "ferromagnetic"}, "notes_on_the_results": {"notes": ["At Eu4 the asymmetry is so near 1 that the quadrupole coupling and Vzz have no sign.", "No hyperfine field is given, since in our tests at Eu and Gd its contact part was 3 to 8 times the whole measured field.", "The remaining notes are on the crystal's structure and ground state.", "r²SCAN puts europium's filled 4f states too high, which often closes a gap, and then makes its magnetic order unreliable. In that functional the crystal's electrons nearly fill whole bands, so the real one may well be a semiconductor.", "r²SCAN+rVV10 can choose the wrong magnetic order in a metal."]}, "run_times": {"this_property": ["r²SCAN+rVV10 single point with electric field gradients, 2 runs (29 atoms, spin-polarised): 2.9 min (80 k-points) and 4.2 min (160 k-points) on 16 vCPUs (AMD EPYC)."]}}